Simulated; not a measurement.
{"formula": "Mg2C3", "space_group": "Pnnm", "property": "shifts of the vibrations at Γ with pressure", "method": {"name": "harmonic modes at Γ, from force constants by perturbation theory in r²SCAN, in cells with 2% less and more volume, with the shape and atoms relaxed", "program": "The DFT code, with our own scripts for the modes and their slopes", "known_error": "In our tests on 14 insulators without moments, half of 62 measured slopes, all under 10 cm⁻¹ per GPa, were met within 0.4, and nine in ten within 1.1."}, "notes": ["A Grüneisen parameter is −d ln ν/d ln V, and a slope is that times the frequency over the bulk modulus, both at zero pressure and 0 K.", "In our tests, two codes' Grüneisen parameters differed by up to 0.15 for lines above 170 cm⁻¹, and mostly by up to 0.4 for those from 90 to 150, and none under 90 was compared. For a line near 90 cm⁻¹ that pressure softens fast, they were −5.9 and −4.4.", "Polar modes are taken at their transverse frequencies.", "The remaining notes are on the crystal's structure and ground state.", "The gap in r²SCAN is typically 20 to 30% too narrow, by our tests."], "values": {"highest_mode_slope_cm-1_per_GPa": 6.8, "highest_mode_gruneisen_parameter": 0.36, "least_gruneisen_parameter_of_modes_from_50_cm-1": -1.5, "modes": [{"frequency_cm-1": 109, "symmetry": "B2g", "allowed_in": "Raman", "gruneisen_parameter": -1.5, "slope_cm-1_per_GPa": -1.7, "kinetic_energy_and_motion": "Mg 69%, C 31%"}, {"frequency_cm-1": 177, "symmetry": "B3g", "allowed_in": "Raman", "gruneisen_parameter": -0.56, "slope_cm-1_per_GPa": -1.1, "kinetic_energy_and_motion": "Mg 67%, C 33%"}, {"frequency_cm-1": 225, "symmetry": "Au", "allowed_in": "neither Raman nor infrared", "gruneisen_parameter": -0.28, "slope_cm-1_per_GPa": -0.7, "kinetic_energy_and_motion": "Mg 66%, C 34%"}, {"frequency_cm-1": 228, "symmetry": "Ag", "allowed_in": "Raman", "gruneisen_parameter": 1.33, "slope_cm-1_per_GPa": 3.2, "kinetic_energy_and_motion": "Mg 97%"}, {"frequency_cm-1": 243, "symmetry": "B3u", "allowed_in": "infrared", "gruneisen_parameter": 1.88, "slope_cm-1_per_GPa": 4.8, "kinetic_energy_and_motion": "Mg 100%"}, {"frequency_cm-1": 271, "symmetry": "B2u", "allowed_in": "infrared", "gruneisen_parameter": 0.31, "slope_cm-1_per_GPa": 0.9, "kinetic_energy_and_motion": "Mg 71%, C 29%"}, {"frequency_cm-1": 280, "symmetry": "Ag", "allowed_in": "Raman", "gruneisen_parameter": 0.64, "slope_cm-1_per_GPa": 1.9, "kinetic_energy_and_motion": "Mg 79%, C 21%"}, {"frequency_cm-1": 314, "symmetry": "B1g", "allowed_in": "Raman", "gruneisen_parameter": 1.09, "slope_cm-1_per_GPa": 3.6, "kinetic_energy_and_motion": "Mg 98%"}, {"frequency_cm-1": 353, "symmetry": "B3u", "allowed_in": "infrared", "gruneisen_parameter": 1.33, "slope_cm-1_per_GPa": 5.0, "kinetic_energy_and_motion": "C 68%, Mg 32%; shifts C₃ groups"}, {"frequency_cm-1": 360, "symmetry": "B1g", "allowed_in": "Raman", "gruneisen_parameter": 1.64, "slope_cm-1_per_GPa": 6.2, "kinetic_energy_and_motion": "Mg 79%, C 21%"}, {"frequency_cm-1": 364, "symmetry": "B2u", "allowed_in": "infrared", "gruneisen_parameter": 1.56, "slope_cm-1_per_GPa": 6.0, "kinetic_energy_and_motion": "C 56%, Mg 44%; shifts C₃ groups"}, {"frequency_cm-1": 388, "symmetry": "B1u", "allowed_in": "infrared", "gruneisen_parameter": 1.54, "slope_cm-1_per_GPa": 6.3, "kinetic_energy_and_motion": "C 59%, Mg 41%; shifts C₃ groups"}, {"frequency_cm-1": 392, "symmetry": "Au", "allowed_in": "neither Raman nor infrared", "gruneisen_parameter": 1.81, "slope_cm-1_per_GPa": 7.5, "kinetic_energy_and_motion": "C 67%, Mg 33%; shifts C₃ groups"}, {"frequency_cm-1": 413, "symmetry": "B2u", "allowed_in": "infrared", "gruneisen_parameter": 1.82, "slope_cm-1_per_GPa": 8.0, "kinetic_energy_and_motion": "C 73%, Mg 27%; shifts C₃ groups"}, {"frequency_cm-1": 414, "symmetry": "B3u", "allowed_in": "infrared", "gruneisen_parameter": 1.62, "slope_cm-1_per_GPa": 7.1, "kinetic_energy_and_motion": "C 89%; shifts C₃ groups"}, {"frequency_cm-1": 427, "symmetry": "B2g", "allowed_in": "Raman", "gruneisen_parameter": 1.89, "slope_cm-1_per_GPa": 8.5, "kinetic_energy_and_motion": "C 69%, Mg 31%; turns C₃ groups"}, {"frequency_cm-1": 427, "symmetry": "B3g", "allowed_in": "Raman", "gruneisen_parameter": 1.85, "slope_cm-1_per_GPa": 8.3, "kinetic_energy_and_motion": "C 67%, Mg 33%; turns C₃ groups"}, {"frequency_cm-1": 435, "symmetry": "Ag", "allowed_in": "Raman", "gruneisen_parameter": 2.04, "slope_cm-1_per_GPa": 9.4, "kinetic_energy_and_motion": "C 76%, Mg 24%; turns C₃ groups"}, {"frequency_cm-1": 515, "symmetry": "B1g", "allowed_in": "Raman", "gruneisen_parameter": 1.06, "slope_cm-1_per_GPa": 5.8, "kinetic_energy_and_motion": "C 77%, Mg 23%; turns C₃ groups"}, {"frequency_cm-1": 643, "symmetry": "Au", "allowed_in": "neither Raman nor infrared", "gruneisen_parameter": 0.37, "slope_cm-1_per_GPa": 2.5, "kinetic_energy_and_motion": "C 99%; bends C₃ groups"}, {"frequency_cm-1": 645, "symmetry": "B1u", "allowed_in": "infrared", "gruneisen_parameter": 0.42, "slope_cm-1_per_GPa": 2.9, "kinetic_energy_and_motion": "C 98%; bends C₃ groups"}, {"frequency_cm-1": 662, "symmetry": "B2u", "allowed_in": "infrared", "gruneisen_parameter": 0.43, "slope_cm-1_per_GPa": 3.0, "kinetic_energy_and_motion": "C 99%; bends C₃ groups"}, {"frequency_cm-1": 667, "symmetry": "B3u", "allowed_in": "infrared", "gruneisen_parameter": 0.4, "slope_cm-1_per_GPa": 2.8, "kinetic_energy_and_motion": "C 100%; bends C₃ groups"}, {"frequency_cm-1": 1216, "symmetry": "Ag", "allowed_in": "Raman", "gruneisen_parameter": 0.36, "slope_cm-1_per_GPa": 4.7, "kinetic_energy_and_motion": "C 100%; stretches C–C symmetrically"}, {"frequency_cm-1": 1216, "symmetry": "B1g", "allowed_in": "Raman", "gruneisen_parameter": 0.37, "slope_cm-1_per_GPa": 4.8, "kinetic_energy_and_motion": "C 100%; stretches C–C symmetrically"}, {"frequency_cm-1": 1753, "symmetry": "B2u", "allowed_in": "infrared", "gruneisen_parameter": 0.42, "slope_cm-1_per_GPa": 7.7, "kinetic_energy_and_motion": "C 100%; stretches C–C antisymmetrically"}, {"frequency_cm-1": 1753, "symmetry": "B3u", "allowed_in": "infrared", "gruneisen_parameter": 0.36, "slope_cm-1_per_GPa": 6.8, "kinetic_energy_and_motion": "C 100%; stretches C–C antisymmetrically"}], "bulk_modulus_GPa": 94, "percent_change_of_axes_for_1_percent_of_volume": {"a": 0.19, "b": 0.36, "c": 0.45}}, "measured": ["Measured on Mg2C3 (β, monoclinic, C2/m): bulk modulus 103 GPa.", "Measured on Mg2C3 (C2/m): bulk modulus 103 GPa (powder, X-ray diffraction in a diamond anvil cell)."], "structure": {"cell": {"a": 5.264, "b": 6.401, "c": 3.718}, "sites": [["Mg", "4g", 0.3917, 0.2089, 0], ["C", "2a", 0, 0, 0], ["C", "4g", 0.207, 0.8827, 0]], "relaxed_in": "r²SCAN", "starting_structure": "a calculated one from the Materials Project"}, "ground_state": {"method": "r²SCAN", "program": "dft", "energy_above_hull_meV_per_atom": 59, "magnetic_order": "none"}, "notes_on_the_results": {"notes": ["A separate calculation of its harmonic spectrum, by frozen waves, found no imaginary mode at its own wavevectors."]}, "run_times": {"this_property": ["r²SCAN relaxation in a fixed cell, 6 runs (10 atoms, 280 k-points): from 5 s (2 steps) to 9 s (5 steps) on 16 vCPUs (AMD EPYC), summing to 42 s.", "r²SCAN DFPT Γ-point phonons with their ground state, 3 runs (10 atoms, 120 k-points): 11 to 12 s each on 16 vCPUs (AMD EPYC), summing to 35 s.", "Together these used 21 vCPU-minutes."]}}